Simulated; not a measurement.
{"formula": "SrLa2Ir", "space_group": "R-3m", "property": "plasma frequency and Fermi velocity", "method": {"name": "r²SCAN", "program": "The DFT code and BoltzTraP2 26.3.1", "known_error": "In our tests on 28 metals, its plasma frequencies missed the measured ones by 13% in the median and were mostly too high, most of all in the magnets Fe and FeSn, at 1.7 and 2.6 times the measured."}, "notes": ["BoltzTraP2 interpolated the bands from 438 irreducible k-points. The sums over the Fermi surface are at 300 K, without spin–orbit coupling. The plasma frequency is Drude's, unscreened. All electrons are taken to have one mean free path λ, which isn't calculated. Correlations that make electrons heavier are left out.", "These are the figures of the magnetic order that is given, and can change much with that order."], "caution": "The crystal's structure or ground state is in some doubt; see the notes after the results.", "structure": {"cell": {"a": 4.254, "c": 31.107}, "sites": [["Sr", "3a", 0, 0, 0], ["La", "6c", 0, 0, 0.2146], ["Ir", "3b", 0, 0, 0.5]], "relaxed_in": "r²SCAN", "starting_structure": "a calculated one from the Alexandria database"}, "values": {"plasma_frequency_eV": 2.83, "rms_fermi_velocity_1e5_m_per_s": 4.0, "resistivity_times_mean_free_path_1e-16_ohm_m2": 26.6, "lowest_plasma_frequency_eV": 2.74, "highest_plasma_frequency_eV": 2.99, "resistivity_times_mean_free_path_along_best_axis_1e-16_ohm_m2": 23.5, "resistivity_times_mean_free_path_along_worst_axis_1e-16_ohm_m2": 28.5, "spin_polarisation_of_current_percent": 17}, "ground_state": {"method": "r²SCAN", "program": "dft", "energy_above_hull_meV_per_atom": 19, "magnetic_order": "ferromagnetic", "kind_of_order_is_decided_in_this_method": false}, "notes_on_the_results": {"notes": ["The plasma frequency is 2.74 eV in the ab plane and 2.99 along c, with a root mean square of 2.83.", "The resistivity times λ is 28.5 × 10⁻¹⁶ Ω m² in the ab plane and 23.5 along c, with a harmonic mean of 26.6.", "The mean plasma frequency is 2.16 eV for the majority spin and 1.82 eV for the minority spin, which add in squares. In these sums the two spins have 0.52 and 0.26 states per eV and atom, with root-mean-square velocities of 3.75 and 4.43 × 10⁵ m/s. With one relaxation time, the current's spin polarisation is 17%, in favour of the majority spin.", "The remaining notes are on the crystal's structure and ground state.", "Another structure of this formula, one from Alexandria in space group R3m, lies 19 meV per atom below the crystal.", "DFT often gives a metal weak moments that the real one lacks, so this one's may not be real."]}, "run_times": {"this_property": ["r²SCAN single point with band energies, 5 runs (4 atoms, 1,728 k-points, spin-polarised): from 24 s (bands at 66 k-points) to 36 s (bands at 320 k-points) on 16 vCPUs (AMD EPYC), summing to 2.6 min.", "BoltzTraP2, band interpolation and Boltzmann transport, 3 runs (4 atoms, 10 bands): from 4 s (66 irreducible k-points) to 4 s (438 irreducible k-points) on 4 vCPUs (AMD EPYC), summing to 12 s.", "Together these used 43 vCPU-minutes."]}}